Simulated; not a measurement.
{"formula": "MgHgZn2S4", "space_group": "I-42m", "property": "point defect", "of": {"defect": "Zn vacancy"}, "method": {"name": "r²SCAN supercell at one k-point, searched from several starting structures in PBEsol, corrected for its size, and set against HSE06's band edges", "program": "VASP 6.6.1, with our DFT code for the band edges and the permittivity, and pydefect 0.10.1 for the correction", "known_error": "This sort of defect wasn't checked systematically, but donors' levels deeper than 0.1 eV were 0.4 eV from measured ones on average, and anion vacancies' 0.6 eV, and localised holes were up to 0.8 eV too deep; formation energies were 0.5 eV off for Schottky and Frenkel pairs, nearly all in halides, and a like calculation of neutral oxygen vacancies was 0.8 eV off."}, "notes": ["The remaining notes are on the crystal's structure and ground state.", "The gap in r²SCAN is typically 20 to 30% too narrow, by our tests."], "caution": "Some of these results are doubtful; see the notes after them.", "structure": {"cell": {"a": 5.544, "c": 11.337}, "sites": [["Mg", "2a", 0, 0, 0], ["Hg", "2b", 0, 0, 0.5], ["Zn", "4d", 0, 0.5, 0.25], ["S", "8i", 0.2406, 0.2406, 0.1358]], "relaxed_in": "r²SCAN", "starting_structure": "a calculated one from the Alexandria database"}, "values": {"host_band_gap_eV": 2.68, "stable_charges": [3, 2, 0, -1, -2], "further_charges_may_be_stable": true, "transition_levels": [{"charges": "+3/+2", "above_valence_band_eV": 0.04, "below_conduction_band_eV": 2.63}, {"charges": "+2/0", "above_valence_band_eV": 0.71, "below_conduction_band_eV": 1.97}, {"charges": "0/-1", "above_valence_band_eV": null, "below_conduction_band_eV": null}, {"charges": "-1/-2", "above_valence_band_eV": 1.2, "below_conduction_band_eV": 1.48, "kind": "hole localised at the defect"}], "formation_energy_with_fermi_level_at_valence_band_top_eV": {"+4": 0.96, "+3": 0.88, "+2": 0.93, "0": 2.34, "-1": 3.25, "-2": 4.45}, "formation_energy_with_fermi_level_in_mid_gap_eV": 1.77, "growth_for_these_energies": {"favours_the_defect": "most", "chemical_potentials_from_elements_at_0_K_eV": {"Zn": -1.96}, "in_equilibrium_with": ["the phases into which the crystal would decompose, in its place", "elemental S", "solid ZnS from the Materials Project"]}, "opposite_growth": {"chemical_potentials_from_elements_at_0_K_eV": {"Zn": -1.48}, "in_equilibrium_with": ["the phases into which the crystal would decompose, in its place", "elemental Hg", "solid HgS from the Materials Project", "solid ZnS from the Materials Project"], "adds_to_formation_energy_eV": 0.48}, "unpaired_electrons": {"+3": 1, "+2": 0, "0": 0, "-1": 1, "-2": 0}, "capture_of_a_carrier": {"charge_before": -1, "captures": "electron", "zero_phonon_line_eV": 1.48, "relaxation_energy_eV": 0.54, "mean_phonon_energy_meV": 24, "huang_rhys_factor": 22.7, "classical_barrier_to_nonradiative_capture_eV": 0.41, "emission_peak_if_radiative_eV": 0.94, "emission_width_at_300_K_eV": 0.41}}, "ground_state": {"method": "r²SCAN", "program": "our DFT code", "energy_above_hull_meV_per_atom": 31, "magnetic_order": "none"}, "notes_on_the_results": {"notes": ["Charges from +4 to −2 were calculated, in a supercell of 48 atoms whose images lie 10.4 Å apart. There, at one mean-value k-point, away from Γ, VASP relaxed 40 defect structures with PBEsol, and then, with r²SCAN, the best at each charge that the defect held. A relaxation stops, often at its first step in the second functional, once it is predicted to gain under 4 meV more in the first or 8 meV in the second, and that gain is counted. One that runs out of steps may have up to 50 meV left. The size correction (after Kumagai and Oba) uses a static permittivity of 9.9.", "Aligned by the mean electrostatic potential, HSE06's valence-band top lies 0.42 eV below r²SCAN's, and its conduction-band bottom 0.19 eV above r²SCAN's, whose gap is 2.07 eV with the supercell's settings. These values leave out spin–orbit coupling, which hardly changes the ground state's gap. Unless it is said below, a deep level stays put while those edges move, so its depth changes by that edge's shift.", "The level (+2/0) takes more than one electron at once, and there the charge +1 lies at most 0.71 eV higher (which is what a free hole adds to the charge of 0), so the size of any negative U isn't known. The level (0/−1) isn't settled, since if the localised hole comes out too deep, it comes out too near the valence band. The crossing (0/−2) doesn't depend on that, and lies 1.06 eV above the valence-band top. At the level (−1/−2) the hole is localised on a single S (one with 1 Hg, 1 Mg and 1 Zn neighbours). Its energy is taken from the orbital that it empties, in the distorted cell with that orbital filled, since r²SCAN would spread it out, and moves with the valence-band top from r²SCAN to HSE06.", "At a charge of −2, its 4 nearest S (at first 2.35 Å away) move about 0.05 Å inwards. At a charge of 0, its 4 nearest S (at first 2.35 Å away) move by up to 0.6 Å inwards, and two S have formed a bond of 2.09 Å. At a charge of +2, one S atom nearby moves 2.3 Å, into the empty site, and then has 2 S at 2.08 to 2.10 Å. At a charge of +3, with one unpaired electron and 75% of the atoms' spin on two S, one S atom nearby moves 2.4 Å, into the empty site, and then has 2 S at 2.06 Å. At a charge of −1 the defect has the localised hole. 67% of its orbital is on one S. The S's bond to Zn, of 2.27 Å, lengthens by 0.08 Å, its bond to Mg, of 2.38 Å, lengthens by 0.08 Å, and its bond to Hg, of 2.46 Å, lengthens by 0.12 Å. The S moves 0.37 Å relative to those neighbours.", "At a charge of +4 it or the atoms near it can rearrange, but the best such structure that was found misses being stable by 0.08 eV where it comes nearest: one S atom nearby moves 2.1 Å, into the empty site, and then has 2 S at 1.98 to 2.11 Å, while one other S atom moves 1.9 Å towards the site, and 4 atoms have between them formed 3 S–S bonds of 1.98 to 2.11 Å.", "These energies put the crystal 31 meV per atom above its competing phases of other formulas, so it is taken as level with them, which narrows the chemical potentials' range or fixes them.", "At a charge of −1 the defect can capture an electron from the conduction-band bottom, which frees 1.48 eV. The atoms then move, by 5.8 amu^½ Å in mass-weighted distance, and give 0.54 eV to phonons, so the emission peaks at 0.94 eV. Of that relaxation, 0.16 eV is the correction for the cell's size, mostly for the ions' polarisation beyond it. The motion and its forces are only those within the cell. By the forces that set off that motion, the phonons' mean energy is 24 meV, and so the Huang–Rhys factor is 23. That makes the band 0.27 eV wide at half its height in the cold, and 0.41 eV at 300 K. The two states' parabolas cross 0.41 eV up, which is the classical barrier to capture without light. Any error in HSE06's gap passes into these energies. Stiff modes rule the phonons' mean energy, so the Huang–Rhys factor is a lower bound. In our tests in GaN, this method's emission peaks were 0.15 to 0.9 eV too low.", "At a charge of 0 or above, the vacancy's holes can bond the anions around it in many ways. So further starting structures brought those anions together, or moved one towards the empty site. The most promising new structures, if any, were also relaxed in r²SCAN, and count where it finds them clearly lower. A still lower one isn't ruled out. That near the valence-band top, and at so high a charge, (+3/+2) may not lie in the gap at all, given the error of the correction for the cell's size.", "With the Fermi level at the valence-band top, Mg on Zn's site and a distant vacancy of Mg together cost 0.7 eV less, so there this vacancy may turn into such a pair.", "These numbers aren't settled, and are only for information. Counted from the valence-band top, the runs put the level (0/−1) at 0.92 eV.", "With the Fermi level less than 0.45 eV below the conduction-band bottom its energy is below zero, so it would form until it had pushed the Fermi level back.", "The size correction reaches 2.3 eV, so the energy at a charge of +4 is less sure. The level (+3/+2) lies inside r²SCAN's own valence band, and would leave the gap if it moved with that edge to HSE06's. The charge −1 is stable by only 0.14 eV, which is within this method's error, so it may not be stable at all. Only the nearest neighbours are listed, so longer bonds may be left out. HSE06 often makes so wide a gap too narrow, by a few tenths of an eV or, in the widest, by over 2 eV, so levels may lie further from one edge or both than is given, and one just inside the true gap may be missed. The edges' error also passes into the formation energies of charged states, and of those with a shallow or localised carrier."]}, "run_times": {"this_property": ["Our DFT code, r²SCAN single point (8 atoms, 75 k-points): 6 s on 4 vCPUs (AMD EPYC).", "Our DFT code, HSE06 single point (8 atoms, 75 k-points): 24 s on 16 vCPUs (AMD EPYC).", "Our DFT code, r²SCAN single point with band energies (8 atoms, 147 k-points, bands at 4 k-points): 8 s on 4 vCPUs (AMD EPYC).", "Our DFT code, r²SCAN DFPT Γ-point phonons, permittivity and Born charges with their ground state (8 atoms, 5×5×5 k-mesh, further k-points of its own for the field's response): 35 s on 16 vCPUs (AMD EPYC).", "pydefect, finite-size charge corrections, 47 runs: 2 to 5 s each on 4 vCPUs (AMD EPYC), summing to 2.2 min.", "Its runs, timed or not, include those on the perfect crystal, and any on an element, but not those behind its hull of competing phases."]}}